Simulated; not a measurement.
{"formula": "Ca(O2)2", "space_group": "P2/m", "property": "a calculation that gave no result", "of": {"calculation": "magnetocrystalline anisotropy", "settings": {"functional": "r2SCAN", "self-consistent": false}}, "method": {"name": "magnetocrystalline anisotropy, for the crystal as relaxed in r²SCAN+rVV10", "program": "dft"}, "notes": ["The remaining notes are on the crystal's structure and ground state.", "Where the moments lie on non-metals, the gap in r²SCAN+rVV10 can be far narrower than a hybrid functional's.", "r²SCAN+rVV10 can choose the wrong magnetic order, or give one to a crystal that really has none."], "caution": "The crystal's structure or ground state is in some doubt; see the notes after the results.", "structure": {"cell": {"a": 3.239, "b": 3.191, "c": 6.484, "beta": 97.14}, "sites": [["Ca", "1a", 0, 0, 0], ["O", "2m", 0.1049, 0, 0.4293], ["O", "2n", 0.4713, 0.5, 0.8828]], "relaxed_in": "r²SCAN+rVV10", "starting_structure": "a calculated one from the Alexandria database"}, "ground_state": {"method": "r²SCAN+rVV10", "program": "dft", "energy_above_hull_meV_per_atom": 87, "magnetic_order": "antiferromagnetic"}, "notes_on_the_results": {"notes": ["The anisotropy is not settled, since second variation couldn't be solved, and self-consistent runs alone aren't made for an order of so low a symmetry. The finest k-mesh has 147 points, with a smearing of 0.05 eV.", "The remaining notes are on the crystal's structure and ground state.", "The crystal's strongest bonds, judged by their lengths, formed layers before its relaxation, and now form a three-dimensional network."]}, "run_times": {"this_calculation": ["r²SCAN single point with force-theorem magnetic anisotropy, stopped by an error (10 atoms, 147 k-points, spin-polarised): 11 s on 16 vCPUs (AMD EPYC).", "r²SCAN single point (10 atoms, 147 k-points, spin-polarised): 11 s on 4 vCPUs (AMD EPYC).", "pymatgen, Ewald sums of magnetic dipoles: 1 s on 4 vCPUs (AMD EPYC).", "Together these used 3.7 vCPU-minutes."]}}